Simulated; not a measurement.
{"formula": "Ag3BiO3", "space_group": "I4_1", "property": "electric field gradients and quadrupole couplings", "method": {"name": "r²SCAN", "program": "dft", "known_error": "In our tests on 74 crystals, 83 quadrupole couplings of various elements lay typically 10% from the measured ones, and within 25% four times in five, though small ones can be far off."}, "notes": ["The gradients are for atoms at rest. Vzz is the tensor's principal value of largest size. A coupling is the size of eQVzz/h, for the isotope's tabulated quadrupole moment Q (Stone, IAEA, INDC(NDS)-0833, 2021, and for Bi arXiv:2503.19488). A site's number counts its element's sites in the structure's order. The gradients are calculated with harder PAW data than usual, which can change the gradients at elements other than Bi by about a tenth.", "Spin–orbit coupling is left out, which can move the gradients at and beside Bi. In our tests it moved some heavy elements' by next to nothing, and Bi's in Bi₂Se₃ by over half.", "The remaining notes are on the crystal's structure and ground state.", "r²SCAN puts Cu's and Ag's filled d levels too high, so such a compound's gap is typically 0.8 to 1.5 eV too narrow, and can close."], "caution": "Some of these results are doubtful; see the notes after them.", "structure": {"cell": {"a": 14.276, "c": 8.783}, "sites": [["Ag", "8b", 0.0001, 0.2295, 0], ["Ag", "8b", 0.0263, 0.5886, 0.1168], ["Ag", "8b", 0.054, 0.4095, 0.7849], ["Ag", "8b", 0.0595, 0.9169, 0.2253], ["Ag", "8b", 0.1449, 0.1965, 0.7666], ["Ag", "8b", 0.1492, 0.7158, 0.2464], ["Bi", "8b", 0.0986, 0.7783, 0.6299], ["Bi", "8b", 0.0994, 0.2716, 0.3777], ["O", "8b", 0.0376, 0.9075, 0.6637], ["O", "8b", 0.0354, 0.3994, 0.3377], ["O", "8b", 0.0443, 0.2822, 0.6525], ["O", "8b", 0.0429, 0.7945, 0.3617], ["O", "8b", 0.1254, 0.245, 0.1317], ["O", "8b", 0.1277, 0.7558, 0.8762]], "relaxed_in": "r²SCAN", "starting_structure": "a measured one from the Crystallography Open Database"}, "values": {"sites": {"Ag1": {"Vzz_1e21_V_per_m2": -18.9, "asymmetry": 0.06}, "Ag2": {"Vzz_1e21_V_per_m2": -18.0, "asymmetry": 0.24}, "Ag3": {"Vzz_1e21_V_per_m2": -16.7, "asymmetry": 0.62}, "Ag4": {"Vzz_1e21_V_per_m2": -18.7, "asymmetry": 0.32}, "Ag5": {"Vzz_1e21_V_per_m2": -19.9, "asymmetry": 0.11}, "Ag6": {"Vzz_1e21_V_per_m2": -19.2, "asymmetry": 0.02}, "Bi1": {"Vzz_1e21_V_per_m2": -59.1, "asymmetry": 0.07, "Vzz_axis": "at 19° to its shortest bond (to O)", "isotope": "209Bi", "quadrupole_coupling_size_MHz": 603, "highest_NQR_line_MHz": 100}, "Bi2": {"Vzz_1e21_V_per_m2": -56.5, "asymmetry": 0.09, "Vzz_axis": "at 18° to its shortest bond (to O)", "isotope": "209Bi", "quadrupole_coupling_size_MHz": 577, "highest_NQR_line_MHz": 96.1}, "O1": {"Vzz_1e21_V_per_m2": -7.92, "asymmetry": 0.55, "isotope": "17O", "quadrupole_coupling_size_MHz": 4.9, "highest_NQR_line_MHz": 1.4}, "O2": {"Vzz_1e21_V_per_m2": -6.71, "asymmetry": 0.9, "isotope": "17O", "quadrupole_coupling_size_MHz": 4.16, "highest_NQR_line_MHz": 1.12}, "O3": {"Vzz_1e21_V_per_m2": -4.51, "asymmetry": 0.74, "isotope": "17O", "quadrupole_coupling_size_MHz": 2.79, "highest_NQR_line_MHz": 0.771}, "O4": {"Vzz_1e21_V_per_m2": -4.84, "asymmetry": 0.85, "isotope": "17O", "quadrupole_coupling_size_MHz": 3.0, "highest_NQR_line_MHz": 0.811}, "O5": {"Vzz_1e21_V_per_m2": -4.12, "asymmetry": 0.77, "isotope": "17O", "quadrupole_coupling_size_MHz": 2.55, "highest_NQR_line_MHz": 0.7}, "O6": {"Vzz_1e21_V_per_m2": -4.76, "asymmetry": 0.62, "isotope": "17O", "quadrupole_coupling_size_MHz": 2.94, "highest_NQR_line_MHz": 0.83}}}, "ground_state": {"method": "r²SCAN", "program": "dft", "energy_above_hull_meV_per_atom": 3, "magnetic_order": "none"}, "notes_on_the_results": {"notes": ["By Löwdin's projections, Bi1's p orbital along the axis of Vzz holds 0.73 electrons, and the two across it 0.56 each on average; Bi2's p orbital along the axis of Vzz holds 0.71 electrons, and the two across it 0.56 each on average. These counts move charge from anions to cations, so they compare only between sites with like neighbours, and to about 0.03 electron. In our tests an imbalance of under 0.2 electron followed the gradient poorly.", "Where the asymmetry is near 1, Vzz's sign and axis say little."]}, "run_times": {"this_property": ["r²SCAN single point with electric field gradients (56 atoms, 45 k-points, 800 eV cutoff): 2.1 min on 16 vCPUs (AMD EPYC).", "r²SCAN single point (56 atoms, 45 k-points): 87 s on 16 vCPUs (AMD EPYC).", "Together these used 57 vCPU-minutes."]}}